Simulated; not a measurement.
{"formula": "Ba3Lu4O9", "space_group": "R32", "property": "spin–orbit splittings at the band edges", "method": {"name": "r²SCAN with spin–orbit coupling", "program": "dft", "known_error": "In our tests on 11 semiconductors with no atom heavier than tellurium, r²SCAN's split-off energies were typically 5% under the measured ones (in Carrier and Wei, arXiv:cond-mat/0403409), while its gaps are usually too narrow, and its spin splittings have had only one test against measurement (Sakano et al., arXiv:1205.3005)."}, "notes": ["The bands, and so the gap, were made self-consistent with spin–orbit coupling, with no atom moved.", "r²SCAN puts lutetium's filled 4f level too high, so it may form the valence top here or mix into it, where a real crystal's doesn't.", "The remaining notes are on the crystal's structure and ground state.", "The gap in r²SCAN is typically 20 to 30% too narrow, by our tests."], "structure": {"cell": {"a": 6, "c": 24.89}, "sites": [["Ba", "3a", 0, 0, 0], ["Ba", "6c", 0, 0, 0.4183], ["Lu", "6c", 0, 0, 0.157], ["Lu", "6c", 0, 0, 0.2819], ["O", "9d", 0.5498, 0, 0], ["O", "18f", 0.0122, 0.4611, 0.4436]], "relaxed_in": "r²SCAN", "starting_structure": "a calculated one from the Open Quantum Materials Database"}, "values": {"r²SCAN_gap_without_the_coupling_eV": 3.6, "r²SCAN_gap_with_the_coupling_eV": 3.41, "valence_top_at": "Γ", "conduction_bottom_at": "Γ", "valence_spin_splitting_meV": 0, "valence_spin_splitting_coefficient_α_eV_Å": "under 0.05", "conduction_spin_splitting_meV": 0, "conduction_spin_splitting_coefficient_α_eV_Å": "under 0.05"}, "measured": ["Measured on Ba3Lu4O9 (R3): band gap 5.64 eV (powder, diffuse reflectance)."], "ground_state": {"method": "r²SCAN", "program": "dft", "energy_above_hull_meV_per_atom": 8, "magnetic_order": "none"}, "notes_on_the_results": {"notes": ["Without the coupling, neither edge is a threefold level that lies clear of the other bands, so no split-off energy is given.", "Spins at the valence edge: the band's two branches lie within 1 meV of each other. Near Γ they have no splitting that is linear in k, or one with a coefficient under 0.05 eV Å.", "Spins at the conduction edge: the band's two branches lie within 1 meV of each other. Near Γ they have no splitting that is linear in k, or one with a coefficient under 0.05 eV Å.", "The remaining notes are on the crystal's structure and ground state.", "The crystal lies 8 meV per atom above another structure of this formula, one from the Materials Project in space group R3."]}, "run_times": {"this_property": ["r²SCAN+SOC single point with band energies (16 atoms, 49 k-points, with a search for the band edges): 5.2 min on 16 vCPUs (Intel Xeon)."]}}